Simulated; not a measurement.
{"formula": "NiCuGa2", "space_group": "Pnma", "property": "plasma frequency and Fermi velocity", "method": {"name": "r²SCAN", "program": "The DFT code and BoltzTraP2 26.3.1", "known_error": "In our tests on 28 metals, its plasma frequencies missed the measured ones by 13% in the median and were mostly too high, most of all in the magnets Fe and FeSn, at 1.7 and 2.6 times the measured."}, "notes": ["BoltzTraP2 interpolated the bands from 1170 irreducible k-points. The sums over the Fermi surface are at 300 K, without spin–orbit coupling. The plasma frequency is Drude's, unscreened. All electrons are taken to have one mean free path λ, which isn't calculated. Correlations that make electrons heavier are left out."], "values": {"plasma_frequency_eV": 5.47, "rms_fermi_velocity_1e5_m_per_s": 7.64, "resistivity_times_mean_free_path_1e-16_ohm_m2": 13.6, "lowest_plasma_frequency_eV": 4.28, "highest_plasma_frequency_eV": 7.29, "resistivity_times_mean_free_path_along_best_axis_1e-16_ohm_m2": 8.69, "resistivity_times_mean_free_path_along_worst_axis_1e-16_ohm_m2": 19.6}, "structure": {"cell": {"a": 5.03, "b": 3.798, "c": 10.901}, "sites": [["Ni", "4c", 0.0118, 0.25, 0.1789], ["Cu", "4c", 0.0355, 0.25, 0.4132], ["Ga", "4c", 0.1495, 0.25, 0.9532], ["Ga", "4c", 0.1773, 0.25, 0.696]], "relaxed_in": "r²SCAN", "starting_structure": "a calculated one from the Alexandria database"}, "ground_state": {"method": "r²SCAN", "program": "dft", "energy_above_hull_meV_per_atom": 106, "magnetic_order": "none"}, "notes_on_the_results": {"notes": ["The plasma frequency is 7.29 eV along b, 4.28 along a and 4.28 along c, with a root mean square of 5.47. On their own k-mesh, these sums have 0.26 states per eV and atom at the Fermi level.", "The resistivity times λ is 8.69 × 10⁻¹⁶ Ω m² along b, 18.6 along a and 19.6 along c, with a harmonic mean of 13.6."]}, "run_times": {"this_property": ["r²SCAN single point with band energies, 8 runs (16 atoms, 216 k-points): from 16 s (bands at 80 k-points) to 55 s (bands at 585 k-points) on 16 vCPUs (Intel Xeon), summing to 5.0 min.", "BoltzTraP2, band interpolation and Boltzmann transport, 4 runs (16 atoms, 7 bands): from 6 s (180 irreducible k-points) to 15 s (1,170 irreducible k-points) on 4 vCPUs (AMD EPYC), summing to 38 s.", "Together these used 83 vCPU-minutes."]}}